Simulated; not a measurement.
{"formula": "Rb2MoO2F4", "space_group": "Ama2", "property": "Bader charges", "method": {"name": "r²SCAN, with Bader's analysis of the density", "program": "our DFT code", "known_error": "In our tests on over 100 crystals, our DFT code's and VASP's mean charges of an element differed by 0.01 e in the median, and by about 0.3 e at most, in perchlorates, where our DFT code's match a calculation with all the electrons."}, "notes": ["Sites are numbered by element in the order of the structure's list, and are given only where an element's atoms differ by 0.05 e or more.", "A Bader charge is not an oxidation state: in a salt it's usually smaller, and in an alloy it also counts how the atoms share the space.", "Our own script averages the atoms' charges, and gives any maximum of the density on a bond between two like atoms of a non-metal or metalloid to those atoms.", "The remaining notes are on the crystal's structure and ground state.", "In a wide-gap oxide of Ti, V, Nb, Ta, Mo or W, the gap in r²SCAN is typically 0 to 15% below the measured edge of absorption, by our tests."], "structure": {"cell": {"a": 7.06, "b": 14.106, "c": 6.044}, "sites": [["Rb", "4b", 0.25, 0.0475, 0], ["Rb", "4b", 0.25, 0.2282, 0.4877], ["Mo", "4b", 0.25, 0.385, 0.0106], ["O", "8c", 0.0619, 0.3839, 0.1918], ["F", "4b", 0.25, 0.018, 0.458], ["F", "4b", 0.25, 0.2475, 0.974], ["F", "8c", 0.0694, 0.378, 0.7449]], "relaxed_in": "r²SCAN", "starting_structure": "a calculated one from the Materials Project"}, "values": {"mean_charges_e": {"Rb": 0.92, "Mo": 2.95, "O": -0.92, "F": -0.74}, "charges_of_unlike_sites_e": {"F1": -0.68, "F2": -0.72, "F3": -0.77}, "mean_basin_volumes_Å3": {"Rb": 24.6, "Mo": 8.6, "O": 16.4, "F": 15.0}}, "ground_state": {"method": "r²SCAN", "program": "our DFT code", "energy_above_hull_meV_per_atom": 0, "magnetic_order": "none"}, "run_times": {"this_property": ["Our DFT code, r²SCAN single point with Bader charges (18 atoms, 144 k-points): 67 s on 4 vCPUs (Intel Xeon)."]}}